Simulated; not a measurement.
{"formula": "BaCo2GeAs", "space_group": "I4mm", "property": "magnetic ground state among collinear orders", "method": {"name": "r²SCAN", "program": "dft", "known_error": "On metals of V to Ni other than oxides and halides in our tests, it told rightly whether a magnet has a net moment or is an antiferromagnet in 82 of 96, made strong magnets' net moments 14% too large on average, and gave moments to 13 of 22 that have no magnetic order. Its competing phases and elements may have used any of our builds. Put on one zero, their energies agreed within 0.13 meV per atom in nine of ten, but about one magnetic run in fifty ended in another state."}, "notes": ["The moments are spins alone, and a site's is that within a sphere whose radius is about 0.4 of its atom's shortest bond.", "r²SCAN puts the magnetic metals Cr, Fe and Co too low in energy beside many of their compounds, so one that has been made can seem unstable, most of all where that element is among its competing phases.", "Plain r²SCAN's moments in the antiferromagnetic metals that we tested were about right where the measured ones are large, but 1 to 2 μB too high where those are about 2 μB or less. Plain r²SCAN also gives moments, small or large, to many metals that have no magnetic order."], "caution": "Some of these results are doubtful; see the notes after them.", "values": {"magnetic_order": "antiferromagnetic", "kind_of_order_is_decided_in_this_method": true, "net_moment_μB_per_formula_unit": 0.0, "site_moments_μB": {"Co": [1.02, -1.02]}, "list_of_orders": [{"order": "the ground state's order (spins opposed in half of the Co–Co pairs at 2.82 Å, all of the other Co–Co pairs at 3.99 Å and none of the Co–Co pairs at 6.19 Å)", "energy_meV_per_magnetic_atom": -24}, {"order": "spins opposed in half of the Co–Co pairs at 2.82 Å, all of the other Co–Co pairs at 3.99 Å and half of the Co–Co pairs at 6.19 Å", "energy_meV_per_magnetic_atom": -23}, {"order": "spins opposed in half of the Co–Co pairs at 2.82 Å, all of the other Co–Co pairs at 3.99 Å and all of the Co–Co pairs at 6.19 Å", "energy_meV_per_magnetic_atom": -22}, {"order": "parallel spins (0.5 μB on Co)", "energy_meV_per_magnetic_atom": 0}, {"order": "spins opposed in all of the Co–Co pairs at 2.82 Å, none of the other Co–Co pairs at 3.99 Å and all of the Co–Co pairs at 6.19 Å (0.7 μB on Co)", "energy_meV_per_magnetic_atom": 25}]}, "structure": {"cell": {"a": 3.997, "c": 12.477}, "sites": [["Ba", "2a", 0, 0, 0], ["Co", "4b", 0, 0.5, 0.2457], ["Ge", "2a", 0, 0, 0.3412], ["As", "2a", 0, 0, 0.6529]], "relaxed_in": "r²SCAN", "starting_structure": "a calculated one from the Open Quantum Materials Database"}, "ground_state": {"method": "r²SCAN", "program": "dft", "energy_above_hull_meV_per_atom": 90}, "notes_on_the_results": {"notes": ["By their coarse meshes of k-points, the list's energies can be several meV off.", "Spins are opposed in half of the Co–Co pairs at 2.83 Å and in all at 4.00 Å. The spins form alternating (110) layers, 2.8 Å apart.", "This is the lowest state found from 11 collinear starts. The list's distances and energies, per Co, are from rougher runs with fewer k-points, on the structure relaxed from parallel spins. With the two compared states relaxed and with the full k-points, this state lies 30 meV per Co below parallel spins. The list leaves out further states, from +1.1 up.", "In its magnetic order, a distortion strains the crystal by up to 0.9%, which is averaged out in the structure that is given."]}}